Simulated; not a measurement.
{"title": "Zn dissolved in WC", "series": ["Guests in WC, between the sites", "Guests in WC, on the C site", "Guests in WC, on the W site", "Zn in conducting carbides, between the sites", "Zn in conducting carbides, on a metal's site", "Zn in conducting carbides, on a non-metal's site"], "method": "Plane-wave PAW DFT in our DFT code, in a neutral periodic cell of the ideal crystal, of fixed size, at 0 K, with no zero-point energy or spin–orbit coupling. The learned potential PET-OMat-S 1.0 proposed starting structures, and gives none of the values. r²SCAN relaxed them with quicker settings: a 2×2×2 k-mesh, a smearing of 0.2 eV, coarser grids, larger cores for a host's late metals, and plane waves that fade out around 390 eV. r²SCAN's energies are single points at those structures, on a 6×6×6 mesh (interpolated from a coarser one) with that cutoff at 390 eV and a search for lower electronic and magnetic states, and are extrapolated from a smearing of 0.1 eV to none. PBEsol, RPBE and optB86b-vdW gave single points on the coarse mesh, with spin only where r²SCAN has moments and with those structures stretched to each one's own lattice, and take r²SCAN's correction for the mesh.", "definitions": "A solution energy is that of putting one guest atom in the crystal, and is positive where that costs energy. The guest comes from hexagonal close-packed Zn. A removed host atom goes to a reservoir at either of two limits. Each is where the host meets that pure element (body-centred cubic W; diamond) or, if that comes first, where the other element's vacancies cost nothing. Each method has its own limits, which are named as in r²SCAN. These are outer bounds, which ignore antisites, the host's other compounds and any that the guest would form. A relaxation volume is by how much the defect would swell the crystal at a fixed shape (which the bulk modulus also assumes), from the cell's pressure. The strain energy is roughly what that swelling would take off the solution energy, and hasn't been taken off. A route's highest saddle includes the making of any vacancy, and so is its activation energy in equilibrium, along its easiest direction. Routes and sites that aren't listed aren't compared, and may be lower.", "known_errors": "These solution energies haven't been checked against measurements. Interstitials' barriers in compounds haven't been checked against measurements. In compounds, activation energies were on average 51% off the measured ones, and 9 of 10 were too high. That misses our mark for the values. In tests, a final mesh 1.6 times as dense moved 9 solution energies by 0.03 eV on average (0.9% of their size, and 0.06 eV at most). Cells of twice the size moved 15 solution energies by 0.05 eV on average (1.4% of their size, and 0.19 eV at most). VASP in our DFT code's place moved 9 solution energies by 0.01 eV on average (0.3% of their size, and 0.03 eV at most).", "host": {"name": "WC", "structure": "WC type", "space_group": "P-6m2 (187)", "r²SCAN lattice constants, Å": [2.913, 2.913, 2.836], "r²SCAN bulk modulus, GPa": 404, "supercell": "128 sites, at least 11.34 Å from their images", "formation energy, eV per atom": {"r²SCAN": -0.23, "PBEsol": -0.25, "RPBE": -0.2, "optB86b-vdW": -0.25}, "r²SCAN mean Bader charges, e": {"W": 1.49, "C": -1.49}, "r²SCAN chemical potentials, in eV from the pure elements'": {"W-rich": {"W": 0.0, "C": -0.46}, "C-rich": {"W": -0.46, "C": 0.0}}}, "sites": {"on the W site": {"solution energy, eV": {"against pure W": {"r²SCAN": 4.81, "PBEsol": 4.87, "RPBE": 4.67, "optB86b-vdW": 4.79}, "W-rich": {"r²SCAN": 4.81, "PBEsol": 4.87, "RPBE": 4.67, "optB86b-vdW": 4.79}, "C-rich": {"r²SCAN": 4.35, "PBEsol": 4.38, "RPBE": 4.26, "optB86b-vdW": 4.3}}, "agreement": "r²SCAN, PBEsol, RPBE and optB86b-vdW put its value against pure W from 4.67 to 4.87 eV, a spread of 4% of r²SCAN's value.", "in r²SCAN": {"guest's nearest atoms' distances, Å": {"C": [2.3, 2.3, 2.31, 2.31, 2.31, 2.31], "W": [2.79, 2.79, 2.9, 2.9, 2.91, 2.91, 2.92, 2.92]}, "guest's Bader charge, e": 0.78, "guest's Bader volume, Å³": 9.6, "guest's moment, μB": 0.0, "relaxation volume, Å³": 0.5, "those distances in the perfect crystal, Å": {"C": [2.2, 2.2, 2.2, 2.2, 2.2, 2.2], "W": [2.84, 2.84]}, "guest's distance from the site, Å": 0.01, "largest move of a host atom, Å": 0.11, "strain energy of the fixed cell, eV": 0.0, "atoms around the guest (x y z from it, Å)": "C 1.53 -0.88 1.47; C 1.53 -0.88 -1.47; C -0.01 1.78 1.47; C -1.55 -0.88 1.47; C -1.55 -0.88 -1.47; C -0.01 1.78 -1.47; W -0.01 0.01 2.79; W -0.01 0.01 -2.79; W 2.90 -0.01 0.00; W 1.46 -2.51 0.00; W -1.47 -2.51 0.00; W 1.43 2.53 0.00; W -1.45 2.53 0.00; W -2.92 -0.01 0.00"}}, "on the C site": {"solution energy, eV": {"against pure C": {"r²SCAN": 6.94, "PBEsol": 6.72, "RPBE": 6.76, "optB86b-vdW": 6.68}, "W-rich": {"r²SCAN": 6.48, "PBEsol": 6.23, "RPBE": 6.35, "optB86b-vdW": 6.19}, "C-rich": {"r²SCAN": 6.94, "PBEsol": 6.72, "RPBE": 6.76, "optB86b-vdW": 6.68}}, "agreement": "r²SCAN, PBEsol, RPBE and optB86b-vdW put its value against pure C from 6.68 to 6.94 eV, a spread of 4% of r²SCAN's value.", "in r²SCAN": {"guest's nearest atoms' distances, Å": {"W": [2.33, 2.33, 2.33, 2.33, 2.33, 2.33], "C": [2.84, 2.84, 2.92, 2.92, 2.92, 2.92, 2.92, 2.92]}, "guest's Bader charge, e": -0.35, "guest's Bader volume, Å³": 10.6, "guest's moment, μB": 0.0, "relaxation volume, Å³": 10.3, "those distances in the perfect crystal, Å": {"W": [2.2, 2.2, 2.2, 2.2, 2.2, 2.2], "C": [2.84, 2.84]}, "guest's distance from the site, Å": 0.0, "largest move of a host atom, Å": 0.13, "strain energy of the fixed cell, eV": 0.1, "atoms around the guest (x y z from it, Å)": "W 0.00 -1.78 -1.50; W 0.00 -1.78 1.50; W 1.54 0.89 1.50; W 1.54 0.89 -1.50; W -1.54 0.89 1.50; W -1.54 0.89 -1.50; C 0.00 0.00 2.84; C 0.00 0.00 -2.84; C 1.44 -2.53 0.00; C 2.92 0.02 0.00; C -1.45 -2.53 0.00; C -2.92 0.02 0.00; C 1.47 2.52 0.00; C -1.48 2.52 0.00"}}, "added, as an interstitial": {"solution energy, eV": {"r²SCAN": 7.33, "PBEsol": 7.35, "RPBE": 7.49, "optB86b-vdW": 7.4}, "agreement": "r²SCAN, PBEsol, RPBE and optB86b-vdW put it from 7.33 to 7.49 eV, a spread of 2% of r²SCAN's value.", "in r²SCAN": {"form": "The guest lies off the sites, 1.68 Å from the nearest.", "guest's nearest atoms' distances, Å": {"C": [1.86, 1.86, 1.86], "W": [2.34, 2.34, 2.34, 2.34, 2.34, 2.34]}, "guest's Bader charge, e": 0.06, "guest's Bader volume, Å³": 8.0, "guest's moment, μB": 0.0, "relaxation volume, Å³": 14.4, "atoms around the guest (x y z from it, Å)": "C -1.61 0.93 0.00; C 0.00 -1.86 0.00; C 1.61 0.93 0.00; W 1.56 -0.90 1.49; W 1.56 -0.90 -1.49; W -1.56 -0.90 1.49; W 0.00 1.80 -1.49; W -1.56 -0.90 -1.49; W 0.00 1.80 1.49; C -1.47 0.85 -2.84; C -1.47 0.85 2.84; C 0.00 -1.70 -2.84; C 1.47 0.85 -2.84; C 0.00 -1.70 2.84; C 1.47 0.85 2.84; C 2.94 -1.70 0.00; C -2.94 -1.70 0.00; C 0.00 3.40 0.00", "strain energy of the fixed cell, eV": 0.2}}}, "compared": {"W-rich": {"lowest of these sites": {"r²SCAN": "W site", "PBEsol": "W site", "RPBE": "W site", "optB86b-vdW": "W site"}, "each route's highest saddle over the guest on its lowest site, eV": {"as an interstitial": {"r²SCAN": 5.72, "PBEsol": 5.29, "RPBE": 5.6, "optB86b-vdW": 5.45}, "by W vacancies": {"r²SCAN": 9.0, "PBEsol": 9.47, "RPBE": 8.56, "optB86b-vdW": 9.16}, "by C vacancies": {"r²SCAN": 6.53, "PBEsol": 5.88, "RPBE": 6.03, "optB86b-vdW": 5.96}}, "lowest of these routes": {"r²SCAN": "as an interstitial", "PBEsol": "as an interstitial", "RPBE": "as an interstitial", "optB86b-vdW": "as an interstitial"}}, "C-rich": {"lowest of these sites": {"r²SCAN": "W site", "PBEsol": "W site", "RPBE": "W site", "optB86b-vdW": "W site"}, "each route's highest saddle over the guest on its lowest site, eV": {"as an interstitial": {"r²SCAN": 6.19, "PBEsol": 5.78, "RPBE": 6.01, "optB86b-vdW": 5.94}, "by W vacancies": {"r²SCAN": 8.53, "PBEsol": 8.98, "RPBE": 8.15, "optB86b-vdW": 8.67}, "by C vacancies": {"r²SCAN": 7.92, "PBEsol": 7.35, "RPBE": 7.25, "optB86b-vdW": 7.43}}, "lowest of these routes": {"r²SCAN": "as an interstitial", "PBEsol": "as an interstitial", "RPBE": "as an interstitial", "optB86b-vdW": "as an interstitial"}}}, "run_times": ["r²SCAN relaxation of the perfect supercell, in our DFT code (128 atoms): 47 s on 16 vCPUs (AMD EPYC).", "r²SCAN single points at the full cutoff, on the fine mesh with a search for lower electronic states, and on the coarse mesh, in our DFT code, 6 runs (128 to 129 atoms): 442 to 881 s each on 16 vCPUs (AMD EPYC, Intel Xeon).", "single points in PBEsol, RPBE, optB86b-vdW, in our DFT code, 4 runs (128 to 129 atoms): 96 to 716 s each on 8 vCPUs (AMD EPYC, Intel Xeon).", "relaxations of a reference crystal or molecule in each functional, in our DFT code, 8 runs (1 to 8 atoms): 4 to 17 s each on 8 vCPUs (AMD EPYC).", "a search for single sites' forms with the learned potential PET-OMat-S 1.0, which only proposes structures, 2 runs (128 atoms): 65 to 88 s each on 4 vCPUs (AMD EPYC).", "r²SCAN relaxations of one site, in our DFT code, 2 runs (128 atoms): 255 to 327 s each on 8 vCPUs (Intel Xeon).", "a search for forms and paths with the learned potential PET-OMat-S 1.0, which only proposes structures (129 atoms): 634 s on 8 vCPUs (Intel Xeon).", "a stretch of the search for the lowest path, which is many r²SCAN relaxations and elastic bands, in our DFT code (129 atoms): 1,656 s on 16 vCPUs (Intel Xeon)."]}